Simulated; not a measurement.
{"formula": "MgZnGaAl2", "space_group": "I4mm", "property": "relaxed structure and formation energy", "method": {"name": "r²SCAN", "program": "dft", "known_error": "On alloys and other crystals with few anions or none in our tests, it missed measured formation enthalpies by 0.05 eV per atom and volumes by 1.5% on average. Its competing phases and elements may have used any of our builds. Put on one zero, their energies agreed within 0.13 meV per atom in nine of ten, but about one magnetic run in fifty ended in another state."}, "notes": ["A learned potential took the relaxation's first steps, and DFT finished it. No distortion of lower symmetry was looked for, except any that an order of spins or orbitals brings, so the crystal may be unstable against one.", "The hull is built from a list of measured and predicted phases of these elements, in the same method. Most of those were relaxed by a learned potential and then loosely by DFT, which in a few left the potential's cell as it was.", "The states at the Fermi level are averaged over about 0.1 eV.", "Our list of phases has no other structure of this formula, so none was compared."], "structure": {"cell": {"a": 3.988, "c": 11.3}, "sites": [["Mg", "2a", 0, 0, 0], ["Zn", "2a", 0, 0, 0.4025], ["Ga", "2a", 0, 0, 0.6134], ["Al", "4b", 0, 0.5, 0.2601]], "relaxed_in": "r²SCAN", "before_relaxation": {"source": "a calculated one from the Alexandria database", "space_group": "I4mm", "cell": {"a": 4.017, "c": 11.466}, "sites": [["Mg", "2a", 0, 0, 0], ["Zn", "2a", 0, 0, 0.403], ["Ga", "2a", 0, 0, 0.6132], ["Al", "4b", 0, 0.5, 0.2612]]}}, "values": {"formation_energy_eV_per_atom": -0.058, "energy_above_hull_meV_per_atom": 36, "cohesive_energy_eV_per_atom": 2.7, "band_gap_eV": 0.0, "states_at_fermi_level_per_eV_per_atom": 0.21, "unenhanced_sommerfeld_coefficient_mJ_per_K2_per_mol_of_atoms": 0.5, "density_g_per_cm3": 3.94, "volume_Å3_per_atom": 17.98, "magnetic_order": "none", "dimensions_of_bonding": 3, "is_polar": true, "nearest_neighbours_Å": {"Zn–Ga": 2.38, "Zn–Al": 2.56, "Mg–Zn": 3.03}, "neighbours": {"Mg": "4 Zn at 3.03 Å, 4 Ga at 3.10 Å and 4 Al at 3.37 Å", "Zn": "1 Ga at 2.38 Å, 4 Al at 2.56 Å and 4 Mg at 3.03 Å", "Ga": "1 Zn at 2.38 Å, 4 Al at 2.59 Å and 4 Mg at 3.10 Å", "Al": "2 Zn at 2.56 Å, 2 Ga at 2.59 Å, 4 Al at 2.82 Å and 2 Mg at 3.37 Å"}, "shortest_distances_of_other_pairs_Å": {"Mg–Mg": 3.99, "Zn–Zn": 3.99, "Ga–Ga": 3.99}, "lowest_mixture_of_other_formulas": [{"formula": "Al", "share_of_atoms": 0.4}, {"formula": "MgGa2", "space_group": "P6_3/mmc", "share_of_atoms": 0.3, "formation_energy_eV_per_atom": -0.149, "structure_is_from": "the Materials Project"}, {"formula": "MgZn2", "space_group": "P6_3/mmc", "share_of_atoms": 0.3, "formation_energy_eV_per_atom": -0.165, "structure_is_from": "the Materials Project"}], "energy_above_that_mixture_meV_per_atom": 36}, "notes_on_the_results": {"notes": ["The formation energy is relative to hcp Mg, hcp Zn, α-Ga and fcc Al.", "No moments survive from a start with parallel spins."]}, "run_times": {"relaxation_and_ground_state": ["The learned potential PET-MAD, first guess at the structure, which DFT may not use (5 atoms): 9 s on 4 vCPUs (AMD EPYC).", "r²SCAN single point, 4 runs (5 atoms): from 5 s (400 k-points, light settings) to 13 s (400 k-points, spin-polarised, light settings) on 4 vCPUs (Intel Xeon), summing to 38 s.", "r²SCAN relaxation, 2 runs (5 atoms): 13 s (972 k-points, 5 steps) and 16 s (400 k-points, 6 steps) on 4 vCPUs (Intel Xeon).", "r²SCAN single point with band energies (5 atoms, 512 k-points, bands at 210 k-points): 23 s on 4 vCPUs (Intel Xeon).", "Together these used 6.6 vCPU-minutes."]}}